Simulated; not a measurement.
{"formula": "LaTaO4", "space_group": "Cmc2_1", "property": "core-level binding energy in X-ray photoemission", "of": {"line": "Ta 4f7/2"}, "method": {"name": "HSE06 without the valence electrons' spin–orbit coupling, with a core electron taken out of one atom in a supercell of 72 atoms, and the valence electrons relaxed (ΔSCF)", "program": "dft", "known_error": "In our tests without moments, this calculation in HSE06 put 15 measured lines of elements past Ti too low by 0.4 to 2.8 eV, so only differences between one element's crystals should be set against measurements."}, "notes": ["The hole leaves the supercell charged. The DFT code adds 0.45 eV for its periodic images, with the electrons' permittivity of 4.6 to 4.9 that it gives in r²SCAN.", "Counted from the valence band's top, an energy tells as much of that top as of the atom's charge, and a spectrum that is counted from the Fermi level would lie higher.", "By the DFT code's own estimate, its PAW data for the atom with the hole could move these energies by up to 0.25 eV.", "The energies are the calculation's own, with no measured line to set their scale. In the supercell, the DFT code's search for a lower state of the electrons was off. Satellites, vibrations and surfaces are left out.", "The remaining notes are on the crystal's structure and ground state.", "In a wide-gap oxide of Ti, V, Nb, Ta, Mo or W, the gap in r²SCAN is typically 0 to 15% below the measured edge of absorption, by our tests."], "structure": {"cell": {"a": 3.952, "b": 14.707, "c": 5.649}, "sites": [["La", "4a", 0, 0.1712, 0], ["Ta", "4a", 0, 0.4148, 0.0473], ["O", "4a", 0, 0.0865, 0.5801], ["O", "4a", 0, 0.301, 0.2536], ["O", "4a", 0, 0.3367, 0.7804], ["O", "4a", 0, 0.4692, 0.3901]], "relaxed_in": "r²SCAN", "starting_structure": "a measured one from the Crystallography Open Database"}, "values": {"binding_energy_from_the_valence_band_top_eV": 22.5, "counted_from": "the valence band's top"}, "ground_state": {"method": "r²SCAN", "program": "dft", "energy_above_hull_meV_per_atom": 0, "magnetic_order": "none"}, "notes_on_the_results": {"notes": ["The same calculation in plain r²SCAN gives 23.61 eV. Part of that difference is the core's own, and alike in all of the element's crystals."]}, "run_times": {"this_property": ["HSE06 single point (12 atoms, 24 k-points): 13 s on 16 vCPUs (AMD EPYC).", "r²SCAN DFPT permittivity and Born charges with their ground state (12 atoms, 48 k-points, 48-point k-mesh for the density and further k-points of its own for the field's response): 10 s on 16 vCPUs (AMD EPYC).", "pydefect, image-charge correction: 2 s on 4 vCPUs (AMD EPYC).", "HSE06 ΔSCF core-level binding energy from a ground state and a spin-polarised core-hole run (72 atoms, 4 k-points): 37 min on 16 vCPUs (AMD EPYC).", "r²SCAN single point (12 atoms, 24 k-points): 9 s on 4 vCPUs (AMD EPYC).", "r²SCAN ΔSCF core-level binding energy from a ground state and a spin-polarised core-hole run (72 atoms, 4 k-points): 63 s on 16 vCPUs (AMD EPYC).", "Together these used 10 vCPU-hours."]}}